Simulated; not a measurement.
{"formula": "Rh2Ge3Se3", "space_group": "R-3", "property": "point defect", "of": {"defect": "Rh vacancy", "site": ["Rh", "18f", 0.0011, 0.4973, 0.2491]}, "method": {"name": "HSE06 supercell at one k-point, with the atoms held where r²SCAN left them after a search in PBEsol, and corrected for its size", "program": "VASP 6.6.1, with our DFT code for the band gap and the permittivities, our DFT code for the step to the valence-band top, and pydefect 0.10.1 for the correction", "known_error": "This sort of defect wasn't checked systematically, but donors' levels deeper than 0.1 eV were 0.3 eV from measured ones on average, and anion vacancies' 0.5 eV. Any check of this hybrid's levels against measurement, here or in the notes, used r²SCAN's step from the supercell's highest filled level to the valence-band top. None was repeated with the hybrid's own step, which is used here. That step is calculated in our DFT code, and is taken to be the same in VASP."}, "notes": ["This method has missed carriers that trap themselves on low-spin Co in its oxides, so it may miss one on Rh here, and a level near a band edge may in truth be deeper."], "caution": "Some of these results are doubtful; see the notes after them.", "structure": {"cell": {"a": 12.125, "c": 14.93}, "sites": [["Rh", "6c", 0, 0, 0.2469], ["Rh", "18f", 0.0011, 0.4973, 0.2491], ["Ge", "18f", 0.0106, 0.174, 0.8391], ["Ge", "18f", 0.0587, 0.6036, 0.106], ["Se", "18f", 0.0242, 0.1866, 0.3338], ["Se", "18f", 0.0509, 0.597, 0.5966]], "relaxed_in": "r²SCAN", "starting_structure": "a calculated one from the Materials Project"}, "values": {"host_band_gap_eV": 0.97, "stable_charges": [0, -1, -2, -3], "transition_levels": [{"charges": "0/-1", "above_valence_band_eV": null, "below_conduction_band_eV": null}, {"charges": "-1/-2", "above_valence_band_eV": 0.49, "below_conduction_band_eV": 0.48}, {"charges": "-2/-3", "above_valence_band_eV": 0.58, "below_conduction_band_eV": 0.39}]}, "ground_state": {"method": "r²SCAN", "program": "our DFT code", "energy_above_hull_meV_per_atom": 0, "magnetic_order": "none"}, "notes_on_the_results": {"notes": ["Charges from +3 to −3 were calculated, in a supercell of 64 atoms whose images lie 12.1 Å apart. There, at one mean-value k-point, away from Γ, VASP relaxed 22 defect structures with PBEsol, and then, with r²SCAN, the best at each charge that the defect held. A relaxation stops, often at its first step in the second functional, once it is predicted to gain under 4 meV more in the first or 8 meV in the second, and that gain is counted. One that runs out of steps may have up to 50 meV left. The size correction (after Kumagai and Oba) uses a static permittivity of 22. Of two sites it is on the one that is lowest at a charge of +1, by 0.31 eV in PBEsol. Its other charges were started only there, and on another site its levels may differ.", "VASP then ran HSE06 on five of the defect's structures and on the perfect cell, with the atoms held. Those are the states that were stable in r²SCAN or might become so, and the hybrid hasn't tested any other charge. The valence-band top is the perfect cell's highest level, moved by HSE06's own step from its k-point to the true top, and the gap of 1.0 eV is HSE06's by our DFT code. The step from the perfect cell's highest filled level to the valence-band top is 0.70 eV, by two HSE06 runs in our DFT code on r²SCAN's structures: the perfect supercell at its one k-point, and the crystal's own cell on a k-mesh. Having only one k-point shifts that level, usually downwards through the exact exchange, and counting the step from it cancels that error.", "A carrier that is widely spread in r²SCAN isn't shown to be localised in the hybrid. In so small a cell its exchange with itself and the size correction then make its level too deep, so that isn't settled. In our tests such acceptors came out 0.15 to 0.35 eV deeper than measured.", "As the Fermi level rises through the gap, the defect's charge goes from 0 to −1, then −2, then −3. (0/−1) isn't settled, and came out 0.06 eV above the valence-band top and 0.92 eV below the conduction-band bottom. (−1/−2) lies 0.49 eV above the valence-band top and 0.48 eV below the conduction-band bottom. (−2/−3) lies 0.58 eV above the valence-band top and 0.39 eV below the conduction-band bottom. No positive state was found to be stable in the gap (though the crossing (+1/0) lies only 0.15 eV inside the valence band).", "Counting from the valence-band top, the study from r²SCAN's energies, in the same gap, has (0/−1) shallow, under 0.01 eV from the valence-band top by a hydrogen-like model; (−1/−2) at 0.47 eV; (−2/−3) at 0.58 eV.", "At a charge of 0, with one unpaired electron and 51% of the atoms' spin on two Ge and two Rh, its 3 nearest Ge (at first 2.40 Å away) move by under 0.05 Å on average, and its 3 nearest Se (at first 2.51 to 2.55 Å away) move by under 0.05 Å on average. At a charge of −1, its 3 nearest Ge (at first 2.40 Å away) move about 0.05 Å inwards, and its 3 nearest Se (at first 2.51 to 2.55 Å away) move by under 0.05 Å on average. At a charge of −2, with one unpaired electron and 54% of the atoms' spin on two Rh and two Ge, its 3 nearest Ge (at first 2.40 Å away) move about 0.1 Å inwards, and its 3 nearest Se (at first 2.51 to 2.55 Å away) move by under 0.05 Å on average. At a charge of −3, its 3 nearest Ge (at first 2.40 Å away) move about 0.15 Å inwards, and its 3 nearest Se (at first 2.51 to 2.55 Å away) move by under 0.05 Å on average.", "The charge −2 is stable by only 0.04 eV, which is within this method's error, so it may not be stable at all.", "The remaining notes are on the crystal's structure and ground state.", "At its size, the gap in r²SCAN is typically 20 to 40% too narrow, by our tests, and can be under half the real one."]}, "run_times": {"this_property": ["Our DFT code, r²SCAN single point (32 atoms, 3×3×3 k-mesh): 26 s on 4 vCPUs (AMD EPYC).", "Our DFT code, HSE06 single point with band energies (32 atoms, 32 k-points, bands at 1 k-point): 5.1 min on 32 vCPUs (AMD EPYC).", "Our DFT code, HSE06 single point (32 atoms, 32 k-points): 3.8 min on 32 vCPUs (AMD EPYC).", "Our DFT code, r²SCAN single point with band energies (32 atoms, 32 k-points, bands at 4 k-points): 14 s on 16 vCPUs (AMD EPYC).", "Our DFT code, r²SCAN DFPT Γ-point phonons, permittivity and Born charges with their ground state (32 atoms, 54 k-points, further k-points of its own for the field's response): 10 min on 16 vCPUs (AMD EPYC).", "pydefect, finite-size charge corrections, 28 runs: 2 to 4 s each on 4 vCPUs (AMD EPYC), summing to 65 s.", "Our DFT code, HSE06 single point of the perfect supercell for the step to the valence-band top (64 atoms, 1 k-point): 60 s on 16 vCPUs (Intel Xeon).", "Our DFT code, HSE06 single point with band edges for the step to the valence-band top (32 atoms, 27 k-points): 79 s on 16 vCPUs (Intel Xeon).", "Its runs, timed or not, include those on the perfect crystal, and the semilocal search for the defect's structures."]}}